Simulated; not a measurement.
{"property": "core-level binding energies and their shifts (XPS)", "surface": "bare RuAl(110)", "species": "NF3 (nitrogen trifluoride), after a reaction on the surface. It is split into N (bonded to the surface's Al and Ru) and 3 × F (bonded to the surface's Al and Ru). Within the adsorbate 3 F–N bonds opened.", "structure_from": "r²SCAN+rVV10 in our DFT code relaxed it, after a search with a learned potential. That search was for the whole adsorbate and met this product on the way, so other products may lie lower, and the barrier to it wasn't calculated. In that functional it lies at -10.45 eV from the clean slab and the free adsorbate.", "series": ["Core levels of the products of the adsorption of fluorinating gases on bare RuAl(110), changing the gas", "Core levels of the products of the adsorption of the compounds MF3 on bare RuAl(110), changing the central atom M", "Core levels of the products of the adsorption of NF3 on bare silicides and aluminides, changing the compound"], "slab": "The slab was cut from the bulk crystal, with 4 atomic layers. The lowest 2 are held at the bulk's places. Here its cell has 32 Ru, 32 Al, N and 3 F in all, on 1.00 nm², which makes 1.00 of the added species per nm².", "definition": "A binding energy is the energy that takes one electron out of that atom's core shell, with the other electrons relaxed and the nuclei held, as in the main line of an X-ray photoelectron spectrum (XPS). It counts from the Fermi level. For a shift from a gas, the clean face's work function is added. A shift is this line less the other, so that a positive one is a higher binding energy. Its initial-state part is the change in the depth of the shell's Kohn–Sham level without a hole, and its final-state part is the rest, which is negative where the hole is better screened. Satellites, multiplets and vibrations are left out.", "method": "Plane-wave PAW DFT in VASP 6.6.1, in r²SCAN, RPBE and PBEsol, all on that one structure, with a cutoff of 450 eV, real-space projectors, Gaussian smearing of 0.15 eV, a Γ-centred 3×3 mesh, and the Coulomb kernel cut off across the vacuum. The PAW files are Ru, Al_GW, N_GW and F. Each energy is the difference of two self-consistent total energies, with and without the hole (ΔSCF). The hole is spherical and has no spin, and the rest of the core is frozen. The runs have no spin. The electron goes to the Fermi level. Our own classical correction, for a charge and its mirror image with the calculated dipole, takes out the repulsion of the hole's periodic images. Charges are Bader's, from critic2, and count the hole's own. They're only a rough guide to a shift, since a hole makes its atom's basin swell, and the border between two atoms of one element moves easily. So a species' gain of Bader electrons overstates what the hole draws from the slab, most of all where its atom is bonded to the surface. A bond here is a distance within about 0.4 Å of the sum of two covalent radii.", "scale": "The calculation gives only differences, so each functional is made to match one measured line of each element, which no shift depends on: F 1s at 694.31 eV in HF gas (as given by Beach, 1985); N 1s at 405.52 eV in NH3 gas (as given by Jana and Herbert, 2023); Ru 3d5/2 at 280 eV from the Fermi level in ruthenium (as given by the X-Ray Data Booklet); Al 2p3/2 at 72.7 eV from the Fermi level in aluminium (as given by Preobrajenski et al., 2021).", "known_errors": "Our lab check was on faces of metals, clean and with atoms or small molecules. r²SCAN missed 19 measured shifts of the substrate's own top atoms by 0.07 eV on average, or 20% of their mean size (RPBE by 0.06 eV and PBEsol by 0.06 eV), and by 0.1 at most, and had the right sign in 15 of the 15 of 0.2 eV or more. It missed 34 binding energies by 0.20 eV on average, or 0.05% (RPBE by 0.26 eV and PBEsol by 0.27 eV), and by 0.7 at most. In a change of those from one species or surface to another it missed by 0.29 eV, or 23% of the changes' mean size. That met our own marks. It had no case like this one, with such a species on this sort of substrate, so these values' errors may be larger. The scale of Ru and Al is set in a metallic crystal, and carries over to other materials less well. On such scales r²SCAN's binding energies of gases were off from measurements by -0.1 to +0.1 eV for Sn, -1.2 to -0.3 eV for Ti, -1.1 to -0.3 eV for Cr, +0.3 to +0.4 eV for Fe and +0.2 to +0.9 eV for Co (at most 0.3%), and no other element was tested. A distance between such a line and another element's has that error too, and shifts between like compounds should be surer. On the molecules by which we chose the PAW files, r²SCAN's shifts differed on average from those of all-electron PySCF, whose whole core relaxes, by 0.03 eV for F (3%; 8 molecules; 0.01 eV in the final-state part alone), 0.04 eV for N (1%; 8 molecules; 0.02 eV in the final-state part alone), 0.34 eV for Ru (5%; 3 molecules; 0.07 eV in the final-state part alone) and 0.15 eV for Al (6%; 6 molecules; 0.09 eV in the final-state part alone). In tests on Al, Cu or Ru, a line moved by 0.02 eV on average and 0.07 at most with the holes twice as far apart, at the same coverage (6 holes, in PBEsol); by 0.01 eV on average and 0.02 at most with a finer k-mesh (6 holes, in PBEsol); by 0.04 eV on average and 0.14 at most with a cutoff of 600 eV and exact projectors (6 holes, in r²SCAN). At the top of a tall species the holes' distance moved one by 0.11 eV. No thicker slab of a metal was tested. No shift of a surface species from a free molecule was checked against measurements, and such a one also has the error of the face's vacuum level. The lines are for this coverage, and include the field of the species in the other cells. In three PBEsol tests outside metals, a quarter of the coverage moved a line by 0.14 to 0.37 eV, or 14 to 27% of the species' change to the vacuum level. A line also depends on its structure: bonds 0.02 Å shorter moved one molecule's Hf 4f by 0.22 eV.", "not_calculated": "The lines of 1 further sort of atom in or beside the species.", "substrate": {"about": "Its own lines are of a hole in a supercell of 128 atoms of the bulk crystal, at the slab's calculated lattice. The scales' crystals have lattices of their own, so even a pure metal's line can differ a little from the one that sets its scale.", "binding_energy_eV": {"Ru 3d5/2": {"r²SCAN": 278.67, "RPBE": 278.71, "PBEsol": 278.68}, "Al 2p3/2": {"r²SCAN": 71.62, "RPBE": 71.71, "PBEsol": 71.67}}, "clean_face's_work_function_eV": {"r²SCAN": 4.75, "RPBE": 4.58, "PBEsol": 4.8}, "work_function_with_the_species_in_r²SCAN_eV": 5.31}, "lines": [{"line": "F 1s", "atom": "F1", "which_is": "F, bonded to Al and 2 Ru of the surface", "atoms_like_it_with_itself": 1, "bond_lengths_ang": {"surface Al": [1.76], "surface Ru": [2.4, 2.42]}, "height_over_the_clean_face's_outermost_heavy_atom_ang": 1.4, "binding_energy_eV": {"r²SCAN": 684.38, "RPBE": 684.3, "PBEsol": 684.4}, "shifts": [{"from": "free NF3's F bonded to N", "eV": {"r²SCAN": -5.67, "RPBE": -5.72, "PBEsol": -5.57}, "initial-state_part_in_r²SCAN_eV": -2.18, "final-state_part_in_r²SCAN_eV": -3.49}], "in_r²SCAN": {"bader_charge_without_and_with_the_hole_e": [-0.82, -0.1], "species'_gain_of_bader_electrons_with_the_hole": 0.32, "correction_for_the_hole's_images_already_included_eV": -0.01}}, {"line": "N 1s", "atom": "N2", "which_is": "N, bonded to 2 Ru and Al of the surface", "atoms_like_it_with_itself": 1, "bond_lengths_ang": {"surface Ru": [1.84, 1.85], "surface Al": [2.04]}, "height_over_the_clean_face's_outermost_heavy_atom_ang": 1.1, "binding_energy_eV": {"r²SCAN": 396.97, "RPBE": 397.05, "PBEsol": 397.27}, "shifts": [{"from": "free NF3's N bonded to 3 F", "eV": {"r²SCAN": -12.49, "RPBE": -12.25, "PBEsol": -12.06}, "initial-state_part_in_r²SCAN_eV": -6.56, "final-state_part_in_r²SCAN_eV": -5.93}], "in_r²SCAN": {"bader_charge_without_and_with_the_hole_e": [-1.06, -1.05], "species'_gain_of_bader_electrons_with_the_hole": 0.99, "correction_for_the_hole's_images_already_included_eV": 0.0}}, {"line": "F 1s", "atom": "F3", "which_is": "F, bonded to Al and Ru of the surface", "atoms_like_it_with_itself": 2, "bond_lengths_ang": {"surface Al": [1.75], "surface Ru": [2.37]}, "height_over_the_clean_face's_outermost_heavy_atom_ang": 1.5, "binding_energy_eV": {"r²SCAN": 684.06, "RPBE": 684.01, "PBEsol": 684.11}, "shifts": [{"from": "free NF3's F bonded to N", "eV": {"r²SCAN": -5.99, "RPBE": -6.0, "PBEsol": -5.87}, "initial-state_part_in_r²SCAN_eV": -2.52, "final-state_part_in_r²SCAN_eV": -3.47}], "in_r²SCAN": {"bader_charge_without_and_with_the_hole_e": [-0.83, -0.1], "species'_gain_of_bader_electrons_with_the_hole": 0.3, "range_of_the_like_atoms'_initial-state_shifts_from_this_one_eV": [0.0, 0.07], "correction_for_the_hole's_images_already_included_eV": -0.01}}, {"line": "Ru 3d5/2", "atom": "Ru4", "which_is": "surface Ru bonded to 6 Al and 4 Ru, and to F of the species", "atoms_like_it_with_itself": 4, "bond_lengths_ang": {"Al": [2.46, 2.54, 2.54, 2.57, 2.6, 2.79], "Ru": [2.84, 2.92, 3.0, 3.13], "species F": [2.4]}, "height_over_the_clean_face's_outermost_heavy_atom_ang": 0.0, "binding_energy_eV": {"r²SCAN": 278.48, "RPBE": 278.51, "PBEsol": 278.51}, "shifts": [{"from": "the substrate's own line", "eV": {"r²SCAN": -0.18, "RPBE": -0.19, "PBEsol": -0.17}, "initial-state_part_in_r²SCAN_eV": -0.1, "final-state_part_in_r²SCAN_eV": -0.08}], "in_r²SCAN": {"bader_charge_without_and_with_the_hole_e": [-1.57, -1.43], "range_of_the_like_atoms'_initial-state_shifts_from_this_one_eV": [0.0, 0.07], "correction_for_the_hole's_images_already_included_eV": 0.0}}, {"line": "Al 2p3/2", "atom": "Al5", "which_is": "surface Al bonded to 6 Ru and 2 Al, and to F of the species", "atoms_like_it_with_itself": 2, "bond_lengths_ang": {"Ru": [2.52, 2.54, 2.54, 2.55, 2.68, 2.73], "Al": [2.9, 2.97], "species F": [1.75]}, "height_over_the_clean_face's_outermost_heavy_atom_ang": 0.0, "binding_energy_eV": {"r²SCAN": 72.27, "RPBE": 72.33, "PBEsol": 72.29}, "shifts": [{"from": "the substrate's own line", "eV": {"r²SCAN": 0.65, "RPBE": 0.63, "PBEsol": 0.62}, "initial-state_part_in_r²SCAN_eV": 0.62, "final-state_part_in_r²SCAN_eV": 0.03}], "in_r²SCAN": {"bader_charge_without_and_with_the_hole_e": [2.03, 0.89], "correction_for_the_hole's_images_already_included_eV": 0.0}}, {"line": "Ru 3d5/2", "atom": "Ru6", "which_is": "surface Ru bonded to 6 Al and 4 Ru, and to N of the species", "atoms_like_it_with_itself": 2, "bond_lengths_ang": {"Al": [2.52, 2.55, 2.59, 2.67, 2.7, 2.7], "Ru": [2.82, 2.95, 2.98, 3.13], "species N": [1.85]}, "height_over_the_clean_face's_outermost_heavy_atom_ang": 0.0, "binding_energy_eV": {"r²SCAN": 279.33, "RPBE": 279.32, "PBEsol": 279.29}, "shifts": [{"from": "the substrate's own line", "eV": {"r²SCAN": 0.66, "RPBE": 0.61, "PBEsol": 0.61}, "initial-state_part_in_r²SCAN_eV": 0.68, "final-state_part_in_r²SCAN_eV": -0.02}], "in_r²SCAN": {"bader_charge_without_and_with_the_hole_e": [-1.07, -1.07], "correction_for_the_hole's_images_already_included_eV": 0.0}}, {"line": "Al 2p3/2", "atom": "Al7", "which_is": "surface Al bonded to 6 Ru and Al, and to N of the species", "atoms_like_it_with_itself": 1, "bond_lengths_ang": {"Ru": [2.54, 2.54, 2.56, 2.57, 2.7, 2.71], "Al": [2.84], "species N": [2.04]}, "height_over_the_clean_face's_outermost_heavy_atom_ang": 0.0, "binding_energy_eV": {"r²SCAN": 72.22, "RPBE": 72.29, "PBEsol": 72.28}, "shifts": [{"from": "the substrate's own line", "eV": {"r²SCAN": 0.6, "RPBE": 0.59, "PBEsol": 0.61}, "initial-state_part_in_r²SCAN_eV": 0.73, "final-state_part_in_r²SCAN_eV": -0.13}], "in_r²SCAN": {"bader_charge_without_and_with_the_hole_e": [1.86, 0.7], "correction_for_the_hole's_images_already_included_eV": 0.0}}], "agreement_of_the_functionals": {"shifts_whose_sign_they_agree_on": 7, "shifts_whose_sign_they_disagree_on": 0, "their_mean_span": "0.12 eV, or 3% of the shifts' mean size"}, "clean_face's_top_atoms'_binding_energies_in_r²SCAN_eV": ["Ru bonded to 6 Al and 4 Ru, 0.0 Å deep: 278.53", "Al bonded to 6 Ru and 4 Al, 0.0 Å deep: 71.71", "Al bonded to 8 Ru and 6 Al, 2.1 Å deep: 71.68", "Ru bonded to 8 Al and 6 Ru, 2.1 Å deep: 278.81"], "structure": {"about": "In Å, with z along the outward normal. The atoms with lines are numbered, and the rest of the species and the slab's nearest atoms follow.", "cell_ang": [[11.907, 0.0, 0.0], [-5.954, 8.42, 0.0], [0.0, 0.0, 18.0]], "atoms": ["F1 0.00 0.00 0.00", "N2 5.96 0.69 -0.32", "F3 -2.72 -1.60 0.11", "Ru4 -1.40 1.34 -1.41", "Al5 -2.92 -0.69 -1.38", "Ru6 7.38 1.25 -1.36", "Al7 5.97 -1.06 -1.37", "F 2.85 -1.62 0.09", "Al 2.95 -0.68 -1.39", "Al 0.02 -1.06 -1.41", "Ru 4.56 1.26 -1.37", "Ru -1.60 -3.03 -1.41", "Ru 1.64 -3.03 -1.42", "Ru 1.44 1.34 -1.42", "Al -2.95 3.25 -1.44", "Ru -1.47 -0.86 -3.45", "Al 0.02 1.26 -3.52", "Ru 4.37 -3.02 -1.41", "Ru 7.57 -3.03 -1.42", "Ru -4.44 -0.84 -3.44", "Ru 4.47 -0.84 -3.44", "Al 0.01 3.48 -1.45", "Al 5.97 1.24 -3.54", "Al -2.91 1.26 -3.53", "Al 5.97 3.52 -1.45", "Al 5.97 -2.96 -3.48", "Ru -1.47 3.37 -3.52", "Ru 7.45 3.34 -3.49", "Al -2.96 -2.96 -3.53"]}, "run_times": ["the ground state of a slab in VASP, in PBEsol and then RPBE and then r²SCAN (68 atoms): 780 s on 16 vCPUs (AMD EPYC).", "a core hole of a slab in VASP, in PBEsol and then RPBE and then r²SCAN, 7 runs (68 atoms): 664 to 1,444 s each on 16 vCPUs (AMD EPYC, Intel Xeon)."]}